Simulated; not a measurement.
{"formula": "Bi3Se3S", "space_group": "P2_1/m", "property": "orbital make-up of the electronic states", "method": {"name": "r²SCAN+rVV10, with Löwdin's projections of the states", "program": "our DFT code", "known_error": "In our tests on 61 crystals, our DFT code and VASP agreed within 0.05 eV on a centre and 1 point on a share nine times in ten, but another choice of orbitals often changes a share by 10 to 60% of itself, and typically moves a centre by 0.1 eV, or by 0.3 for an early metal's d and 0.7 for a metal's p."}, "notes": ["Our DFT code projects the states on free atoms' orbitals, made orthogonal by Löwdin's method, and our own script averages over energy, so counts and shares are approximate.", "A shell's centre is the mean energy of the middle 80% of its filled states, over all its element's atoms, and its marks are the means around their 10% and 90% points. Its count includes its share of the bonds, so a formally empty shell has one too.", "Energies are from the Fermi level, and states are counted down to −17 eV. A shell may have gaps between its marks, so its centre is a mean and needn't be a level. Weight in a distant band can pull a mark far out, and the centre too.", "Densities of states are of both spins, and are converged to about 5%, except beside narrow peaks and in dips. Those at the Fermi level are averaged over about 0.1 eV, so beside a steep edge they take in its tail.", "The rest of the states lies in shells that aren't named, such as most elements' outer s, or in no orbital, as between the atoms.", "These states are calculated without spin–orbit coupling, which would split Bi 6p and Se 4p."], "caution": "The crystal's structure or ground state is in some doubt; see the notes after the results.", "values": {"filled_shells": {"Bi 6s": {"electrons_per_atom": 2.0, "centre_eV": -11.38, "lower_mark_eV": -14.6, "upper_mark_eV": -5.4}, "Bi 6p": {"electrons_per_atom": 2.4, "centre_eV": null, "lower_mark_eV": null, "upper_mark_eV": -1.5}, "Se 4p": {"electrons_per_atom": 4.5, "centre_eV": -3.31, "lower_mark_eV": -6.2, "upper_mark_eV": -1.8}, "S 3p": {"electrons_per_atom": 4.6, "centre_eV": -3.99, "lower_mark_eV": -6.7, "upper_mark_eV": -2.3}}, "states_at_the_fermi_level_per_eV_per_atom": 0.37, "mean_states_per_eV_per_atom_in_ranges_from_the_fermi_level": {"−1.5 to 0 eV": 0.1, "−0.3 to 0 eV": 0.26, "0 to 0.3 eV": 0.38, "0 to 1.5 eV": 0.51}, "shares_at_the_fermi_level_percent": {"Bi 6p": 68, "Se 4p": 15, "S 3p": 5, "Bi 6s": 1, "the rest": 11}, "states_at_the_fermi_level_per_eV_per_atom_of_its_element": {"Bi 6s": 0.012, "Bi 6p": 0.59, "Se 4p": 0.13, "S 3p": 0.12}}, "structure": {"cell": {"a": 7.883, "b": 4.38, "c": 11.568, "beta": 84.09}, "sites": [["Bi", "2e", 0.0606, 0.25, 0.1376], ["Bi", "2e", 0.2425, 0.25, 0.5963], ["Bi", "2e", 0.569, 0.25, 0.1375], ["Se", "2e", 0.0186, 0.25, 0.3715], ["Se", "2e", 0.5171, 0.25, 0.3773], ["Se", "2e", 0.6953, 0.25, 0.877], ["S", "2e", 0.204, 0.25, 0.8439]], "relaxed_in": "r²SCAN+rVV10", "starting_structure": "a calculated one from the Alexandria database"}, "ground_state": {"method": "r²SCAN+rVV10", "program": "our DFT code", "energy_above_hull_meV_per_atom": 101, "magnetic_order": "none"}, "notes_on_the_results": {"notes": ["Part of Bi 6p lies far down, among the s bands, which pull its lower mark down to −11.5 eV, and can pull its centre too, which comes out at −4.70 eV, so neither is given as a value.", "Within 1.5 eV of the Fermi level the density of states, per eV and atom and averaged over about 0.1 eV, is highest (0.68) at +1.40 eV. Within 1.5 eV of the Fermi level it is lowest (0.005) at −1.25 eV.", "The remaining notes are on the crystal's structure and ground state.", "The crystal's relaxation moved far from the starting structure.", "Started from a learned potential's guess instead, DFT relaxes the crystal into another form, with space group P2_1/m and 28.84 Å³ per atom, which is 4 meV per atom lower."]}, "run_times": {"this_property": ["Our DFT code, r²SCAN+rVV10 single point with density of states (14 atoms, 120 k-points, 810-point k-mesh for the density of states): 62 s on 16 vCPUs (AMD EPYC)."]}}